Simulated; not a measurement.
{"formula": "Ni", "space_group": "I4/mmm", "property": "relaxed structure and formation energy", "method": {"name": "r²SCAN", "program": "dft", "known_error": "On elements in our tests, it missed measured volumes by 1.5% on average. Its competing phases and elements may have used any of our builds. Put on one zero, their energies agreed within 0.13 meV per atom in nine of ten, but about one magnetic run in fifty ended in another state."}, "notes": ["A learned potential took the relaxation's first steps, and DFT finished it. No distortion of lower symmetry was looked for, except any that an order of spins or orbitals brings, so the crystal may be unstable against one.", "The hull is built from a list of measured and predicted phases of these elements, in the same method. Most of those were relaxed by a learned potential and then loosely by DFT, which in a few left the potential's cell as it was.", "In our tests the cohesive energies of 22 transition metals missed by 0.4 eV per atom on average, and a compound carries its elements' errors in proportion.", "The states at the Fermi level are averaged over about 0.1 eV.", "r²SCAN can give a metal moments that are too large, or that the real one lacks, and can choose the wrong order."], "caution": "Some of these results are doubtful; see the notes after them.", "structure": {"cell": {"a": 2.92, "c": 2.491}, "sites": [["Ni", "2a", 0, 0, 0]], "relaxed_in": "r²SCAN", "before_relaxation": {"source": "a calculated one from the Alexandria database", "space_group": "I4/mmm", "cell": {"a": 2.943, "c": 2.54}, "sites": [["Ni", "2a", 0, 0, 0]]}}, "values": {"formation_energy_eV_per_atom": 0.089, "energy_above_hull_meV_per_atom": 90, "cohesive_energy_eV_per_atom": 4.56, "band_gap_eV": 0.0, "states_at_fermi_level_per_eV_per_atom": 1.02, "unenhanced_sommerfeld_coefficient_mJ_per_K2_per_mol_of_atoms": 2.4, "density_g_per_cm3": 9.18, "volume_Å3_per_atom": 10.62, "magnetic_order": "ferromagnetic", "kind_of_order_is_decided_in_this_method": true, "net_moment_μB_per_formula_unit": 0.69, "dimensions_of_bonding": 3, "is_polar": false, "nearest_neighbours_Å": {"Ni–Ni": 2.41}, "neighbours": {"Ni": "10 Ni (8 at 2.41 and 2 at 2.49 Å)"}}, "measured": ["Measured on Ni (Fm-3m): Sommerfeld coefficient 7.05 mJ/(K²·mol of atoms) (heat capacity).", "Measured on Ni (Fm-3m): Sommerfeld coefficient 7.1 mJ/(K²·mol of atoms) (critically evaluated literature value).", "Measured on Ni (Fm-3m): Sommerfeld coefficient 7.04 mJ/(K² mol of atoms) (from the low-temperature heat capacity).", "Measured on Ni (Fm-3m): band gap 0 eV (a metal, no gap).", "Measured on Ni (phase not stated): band gap 0 eV (a metal, no gap).", "Measured on Ni (Fm-3m): cohesive energy 102.8 kcal/mol (298 K).", "Measured on Ni (Fm-3m): cohesive energy 103 kcal/mol (heat of atomisation).", "Measured on Ni (Fm-3m): cohesive energy 4.435 eV per atom.", "Measured on Ni (Fm-3m): density 8.9 g/cm³ (fibre).", "Measured on Ni (cubic, Fm-3m): density 8.9 g/cm³ (293 K).", "Measured on Ni (fcc, Fm-3m): saturation moment per atom 0.6 μB.", "Measured on Ni (fcc, Fm-3m): saturation moment per atom 0.61 μB.", "Measured on Ni (fcc, Fm-3m): saturation moment per atom 0.61 μB (298 K).", "Measured on Ni (Fm-3m): volume 10.94 Å³/atom (diffraction).", "Measured on Ni (Fm-3m): volume 10.94 Å³/atom (293 K, diffraction)."], "notes_on_the_results": {"notes": ["In a separate calculation of its elastic constants at 0 K, a strain lowered the structure's energy, so it came out mechanically unstable. These values are for it undistorted.", "The formation energy is relative to ferromagnetic fcc Ni.", "The crystal lies 90 meV per atom above another structure of this formula, a measured one (COD 9013024) in space group Fm-3m. That structure has a formation energy of 0.000 eV per atom and 10.5 Å³ per atom, and is listed with 1 atom in its primitive cell. On its own mesh of k-points, that structure's gap is zero in r²SCAN."]}, "run_times": {"relaxation_and_ground_state": ["The learned potential PET-OMat, first guess at the structure, which DFT may not use (1 atom): 8 s on 4 vCPUs (AMD EPYC).", "r²SCAN single point, 13 runs: from 5 s (1 atom, 768 k-points, spin-polarised) to 12 s (2 atoms, 2,916 k-points, spin-polarised, light settings) on 4 vCPUs (AMD EPYC), summing to 95 s.", "r²SCAN relaxation, 2 runs (1 atom, spin-polarised, 6 steps): 16 s (21×21×21 k-mesh) and 20 s (27×27×27 k-mesh) on 4 vCPUs (AMD EPYC).", "r²SCAN relaxation, 2 runs (2 atoms, spin-polarised, 5 steps): 9 s (4,608 k-points) and 19 s (10,976 k-points) on 16 vCPUs (AMD EPYC).", "r²SCAN single point with band energies (1 atom, 27×27×27 k-mesh, bands at 1,490 k-points, spin-polarised): 20 s on 4 vCPUs (AMD EPYC).", "Together these used 18 vCPU-minutes."]}}